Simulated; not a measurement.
{"formula": "Nd3CuSnS7", "space_group": "P6_3", "property": "elastic stiffness", "method": {"name": "r²SCAN, from the stresses under strains of about 1% with the atoms relaxed, at 0 K", "program": "our DFT code", "known_error": "In our tests of r²SCAN on semiconductors and insulators without moments, the bulk modulus was typically 6% from the measured one (167 crystals), and the shear modulus 4%, mostly too high (57)."}, "notes": ["The constants are the independent ones, in Voigt's notation, with x along a and y in the plane of a and b.", "The first three moduli are a polycrystal's, as Hill's means of Reuss's and Voigt's bounds, and they give the sound speeds and the Debye temperature. The hydrostatic bulk modulus is a single crystal's, in the limit of zero pressure. The minimum conductivity is Cahill's estimate of what vibrations alone would carry in the same solid fully disordered, at high temperature, and isn't the crystal's.", "An elastically stable crystal can still have unstable vibrations.", "With 4f held in the core, any softening from those electrons' order or their response to a strain is left out. In our tests on 19 such crystals of trivalent lanthanides, eight of them elements, the bulk modulus was typically 4% from the measured one.", "The values leave out spin–orbit coupling.", "The remaining notes are on the crystal's structure and ground state.", "Nd is calculated as trivalent, with its 4f electrons held in the core, so their moment and levels are left out. Its PAW file is pslibrary's, regenerated with an added f projector that was set by agreement with VASP.", "r²SCAN puts Cu's and Ag's filled d levels too high, so such a compound's gap is typically 0.6 to 1.1 eV too narrow, and can close.", "The ground state's values with spin–orbit coupling are our DFT code's without it, plus the changes that VASP finds in r²SCAN, since our DFT code can't add it with our PAW files that hold 4f electrons in the core."], "caution": "Some of these results are doubtful; see the notes after them.", "structure": {"cell": {"a": 10.079, "c": 6.232}, "sites": [["Nd", "6c", 0.144, 0.3589, 0], ["Cu", "2a", 0, 0, 0.0827], ["Sn", "2b", "1/3", "2/3", 0.4294], ["S", "2b", "1/3", "2/3", 0.8096], ["S", "6c", 0.0875, 0.568, 0.26], ["S", "6c", 0.1054, 0.2545, 0.5607]], "relaxed_in": "r²SCAN", "starting_structure": "a calculated one from the Materials Project"}, "values": {"bulk_modulus_GPa": 56.8, "shear_modulus_GPa": 25.2, "young_modulus_GPa": 65.8, "poisson_ratio": 0.31, "elastically_stable": true, "elastic_constants_GPa": {"C11": 112, "C12": 36.2, "C13": 50.4, "C33": 52.5, "C44": 33.4}, "density_g_per_cm3": 5.08, "hydrostatic_bulk_modulus_GPa": 52.4, "bulk_modulus_bounds_GPa": [52.4, 61.2], "shear_modulus_bounds_GPa": [20.2, 30.2], "universal_anisotropy_index": 2.7, "bulk_over_shear_modulus": 2.25, "young_moduli_along_x_y_z_GPa": [61.3, 61.3, 18.2], "linear_compressibilities_along_x_y_z_per_TPa": [0.78, 0.78, 17.6], "longitudinal_sound_speed_km_per_s": 4.22, "transverse_sound_speed_km_per_s": 2.23, "mean_sound_speed_km_per_s": 2.49, "debye_temperature_K": 261, "minimum_lattice_thermal_conductivity_W_per_m_K": 0.6}, "measured": ["Measured: density 5.267 g/cm³ (hexagonal, calculated from X-ray cell)."], "ground_state": {"method": "r²SCAN", "program": "our DFT code", "energy_above_hull_meV_per_atom": 0, "magnetic_order_without_4f_moments": "none"}, "notes_on_the_results": {"notes": ["The crystal is so anisotropic that its polycrystal's shear modulus, and what follows from that, is only a rough guide."]}, "run_times": {"this_property": ["Our DFT code, r²SCAN relaxation in a fixed cell for the elastic constants, 5 runs (24 atoms, 45 k-points): from 24 s (3 steps) to 91 s (5 steps) on 16 vCPUs (AMD EPYC), summing to 4.5 min."]}}